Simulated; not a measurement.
{"formula": "AlN", "space_group": "F-43m", "property": "dielectric response", "method": {"name": "r²SCAN perturbation theory, at 0 K", "program": "dft", "known_error": "In our tests against measurements, in r²SCAN, electronic permittivities of main-group and closed-shell compounds were typically 4% too high (65 crystals), and static ones under 20 were 4% off (85, mostly measured at room temperature)."}, "notes": ["The indices and the reflectance, at normal incidence, hold well below the gap and above the vibrations, and the polarisability is by Clausius and Mossotti's relation.", "The listed frequencies are harmonic, at Γ and transverse, with each degenerate set given once. Stability away from Γ wasn't calculated.", "The static permittivity is for a cell that keeps its shape, so it leaves out any part from a piezoelectric strain.", "The remaining notes are on the crystal's structure and ground state.", "The gap in r²SCAN is typically 20 to 30% too narrow, by our tests."], "caution": "The crystal's structure or ground state is in some doubt; see the notes after the results.", "values": {"static_permittivity": 8.02, "electronic_permittivity": 4.26, "ionic_permittivity": 3.76, "refractive_index": 2.06, "principal_refractive_indices": [2.063, 2.063, 2.063], "birefringence": 0.0, "reflectance_below_the_gap": 0.12, "electronic_polarisability_Å3_per_formula_unit": 2.59, "static_permittivity_tensor": [[8.02, 0, 0], [0, 8.02, 0], [0, 0, 8.02]], "electronic_permittivity_tensor": [[4.26, 0, 0], [0, 4.26, 0], [0, 0, 4.26]], "born_charges_e": [{"site": "Al", "mean": 2.54}, {"site": "N", "mean": -2.54}], "infrared_active_frequencies_cm-1": [664], "permittivity_that_each_adds": [3.76], "other_optical_frequencies_cm-1": [], "highest_polar_longitudinal_frequency_cm-1": 911}, "measured": ["Measured: electronic permittivity 4.2 (zinc blende).", "Measured on AlN (F-43m): highest zone-centre phonon 646 cm⁻¹ (film, infrared spectroscopic ellipsometry).", "Measured on AlN (P63mc): refractive index 2.1 (infrared).", "Measured on AlN (P63mc): refractive index 2.15 (at 413.3 nm).", "Measured on AlN (wurtzite, P63mc): refractive index 2.2 (300 K).", "Measured on AlN (F-43m): static permittivity 8.07 (film, from the ellipsometric dielectric function).", "Measured: zone-centre LO phonon 897 cm⁻¹ (zincblende).", "Measured: zone-centre LO phonon 902 cm⁻¹ (zincblende)."], "structure": {"cell": {"a": 4.37}, "sites": [["Al", "4a", 0, 0, 0], ["N", "4c", 0.25, 0.25, 0.25]], "relaxed_in": "r²SCAN", "starting_structure": "a calculated one from the Materials Cloud three-dimensional crystals database, as copied in the data set Massive Atomic Diversity"}, "ground_state": {"method": "r²SCAN", "program": "dft", "energy_above_hull_meV_per_atom": 24, "magnetic_order": "none"}, "notes_on_the_results": {"notes": ["The ions' part of the static permittivity comes from the vibration at 664 cm⁻¹, whose kinetic energy is 66% N and 34% Al.", "The remaining notes are on the crystal's structure and ground state.", "The crystal lies 24 meV per atom above another structure of this formula, a measured one (COD 9008860) in space group P6_3mc."]}, "run_times": {"this_property": ["r²SCAN DFPT Γ-point phonons, permittivity and Born charges with their ground state (2 atoms, 432 k-points, 576-point k-mesh for the field's response in a reduced basis): 17 s on 4 vCPUs (Intel Xeon)."]}}